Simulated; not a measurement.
{"formula": "ZrAsTe", "space_group": "Immm", "property": "band gap", "method": {"name": "HSE06, without phonons or spin–orbit coupling, but for the values that name the coupling", "program": "dft", "known_error": "In our tests HSE06 closed several narrow gaps, of up to 0.3 eV, and an optical one of 0.75 eV. A zero can also be false where the real crystal has a lower symmetry."}, "notes": ["The calculation keeps the crystal's symmetry, so it could miss a gap that needs orbitals or charges to order, or atoms to pair."], "structure": {"cell": {"a": 3.776, "b": 5.709, "c": 13.434}, "sites": [["Zr", "4i", 0, 0, 0.375], ["As", "4g", 0, 0.2837, 0], ["Te", "4j", 0.5, 0, 0.2043]], "relaxed_in": "r²SCAN", "starting_structure": "a calculated one, made by putting other elements into a structure from the Materials Project or the Crystallography Open Database and relaxing it with the learned potential PET-OMat"}, "values": {"band_gap_eV": 0.0, "band_gap_with_spin_orbit_eV": 0.0}, "ground_state": {"method": "r²SCAN", "program": "dft", "energy_above_hull_meV_per_atom": 0, "band_gap_eV": 0.0, "band_gap_with_spin_orbit_eV": 0.0, "magnetic_order": "none"}, "notes_on_the_results": {"notes": ["The valence and conduction bands overlap, by at least 0.27 eV.", "When HSE06 is made self-consistent with spin–orbit coupling, any gap is still under 0.05 eV.", "The remaining notes are on the crystal's structure and ground state.", "Spin–orbit coupling takes the ground state's density of states at the Fermi level from 0.12 to 0.09 per eV per atom."]}, "run_times": {"this_property": ["HSE06 single point with band energies (6 atoms, 135 k-points, bands at 9 k-points): 1.7 min on 16 vCPUs (Intel Xeon).", "HSE06+SOC single point with band energies (6 atoms, 135 k-points, bands at 3 k-points): 4.8 min on 16 vCPUs (AMD EPYC).", "Together these used 1.7 vCPU-hours."]}}